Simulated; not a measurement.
{"material": "amorphous Co₇₅Hf₁₉Ga₆", "nominal_atomic_percent": {"Co": 75.0, "Ga": 6.0, "Hf": 19.0}, "how_its_cells_were_made": "The learned potential PET-OMat-S 1.0 cooled 4 melts of about 100 atoms (starting temperature 1700 to 2200 K) at 13 to 18 K/ps, with its pressure corrected to DFT's, to 45% of their starting temperature, and then to 300 K in a few ps. VASP, in r²SCAN at one k-point, with collinear spin from a ferromagnetic start, then relaxed each glass's atoms and volume at 0 K. So fast a quench leaves more disorder than a real glass has, and the composition may really crystallise or unmix.", "cell": "Number 2 of 4. One cell's values scatter about the glass's.", "atoms_in_the_cell": {"Co": 76, "Ga": 6, "Hf": 19}, "structure": {"method": "A learned potential's quench, relaxed in r²SCAN by VASP.", "cubic_cell_side_angstrom": 10.931, "positions_angstrom": {"Co": [[3.6, 5.4, 3.47], [8.39, 4.04, 7.18], [5.32, 3.6, 10.4], [7.33, 4.86, 3.94], [4.95, 0.82, 3.41], [3.04, 2.7, 0.45], [10.14, 5.69, 6.77], [8.86, 3.21, 2.89], [9.45, 1.51, 0.82], [5.96, 8.82, 6.86], [6.22, 8.19, 4.48], [3.74, 8.56, 1.31], [2.62, 10.51, 3.31], [3.16, 2.71, 9.12], [0.65, 2.66, 10.0], [7.99, 9.73, 10.76], [3.15, 1.34, 5.09], [5.34, 1.5, 5.79], [6.68, 10.63, 4.61], [9.55, 5.16, 4.54], [10.04, 2.91, 5.82], [5.21, 2.08, 1.41], [5.91, 4.23, 6.27], [3.03, 6.5, 8.3], [1.94, 4.2, 2.2], [5.94, 8.29, 0.2], [8.48, 5.28, 1.89], [8.8, 1.77, 7.82], [0.61, 7.63, 0.37], [2.69, 6.53, 1.62], [2.38, 8.89, 7.63], [9.5, 7.92, 7.47], [1.66, 10.64, 6.08], [3.67, 7.8, 3.62], [2.58, 7.75, 10.2], [8.35, 7.23, 3.41], [1.6, 6.16, 4.28], [6.77, 3.74, 1.67], [0.16, 9.5, 7.76], [5.28, 6.45, 7.38], [10.58, 4.11, 8.48], [4.51, 8.39, 8.57], [3.59, 0.33, 1.28], [0.39, 10.14, 3.8], [0.38, 6.82, 8.88], [7.27, 9.06, 2.16], [1.87, 8.6, 5.04], [9.99, 5.79, 10.73], [6.0, 10.22, 9.08], [4.29, 4.48, 1.42], [3.42, 5.15, 6.03], [9.73, 1.17, 3.45], [4.74, 1.23, 10.17], [9.81, 8.46, 9.8], [8.48, 10.06, 8.29], [7.03, 5.48, 10.86], [1.49, 8.28, 2.73], [2.46, 3.55, 4.5], [1.72, 9.83, 1.02], [8.09, 8.95, 6.0], [1.94, 4.47, 7.99], [3.78, 9.83, 10.23], [6.7, 5.02, 8.57], [8.91, 5.88, 8.74], [1.17, 9.53, 9.76], [2.15, 0.71, 10.15], [6.89, 0.12, 6.93], [0.89, 4.4, 5.88], [5.18, 9.59, 2.75], [3.66, 2.94, 6.67], [3.06, 2.12, 2.79], [4.34, 4.52, 8.3], [5.31, 6.1, 4.85], [3.74, 7.5, 6.03], [5.74, 10.55, 0.62], [0.17, 3.62, 3.62]], "Ga": [[1.36, 6.81, 6.69], [8.36, 7.42, 0.74], [0.85, 1.53, 4.59], [8.76, 9.79, 3.84], [10.55, 3.72, 1.13], [7.44, 1.02, 10.14]], "Hf": [[8.55, 3.5, 10.13], [10.24, 0.43, 9.64], [7.65, 6.38, 6.09], [4.25, 9.89, 5.26], [10.07, 9.64, 1.46], [7.2, 7.75, 8.99], [0.92, 1.32, 1.64], [10.85, 6.21, 2.29], [9.8, 0.07, 6.1], [7.68, 2.33, 5.21], [1.71, 5.09, 10.54], [4.66, 6.27, 10.33], [3.74, 0.3, 7.92], [7.46, 0.85, 2.19], [10.33, 7.81, 4.94], [1.06, 1.99, 7.41], [6.14, 2.4, 8.1], [5.09, 3.45, 3.89], [5.87, 6.58, 2.3]]}}, "density": {"method": "The volume that VASP's r²SCAN gave after the learned potential's quench.", "known_error": "Against 31 measured amorphous metals it was 3% high on average, and its root-mean-square error in a change was 9%.", "g_per_cm3": 10.5}}